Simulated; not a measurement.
{"formula": "ZnCr2O4", "space_group": "Fd-3m", "property": "the electronic and static permittivities, Born charges and optical vibrations at Γ", "method": {"name": "the dielectric response, starting from the crystal as relaxed in LDA", "program": "our DFT code", "run_in": "LDA", "as_run": ["Our DFT code calculated the response to a field and the vibrations at Γ by perturbation theory in LDA, for the relaxed crystal, in its magnetic order and averaged over that order's domains."], "by_quantity": ["birefringence: LDA, of the electrons alone, at long wavelengths; in size", "refractive index: LDA, of the electrons alone, at long wavelengths"], "in_general": "Perturbation theory gives the electronic permittivity and, except in most magnets, the Born charges. Where it can't take the ground state's functional, another stands in. Harmonic vibrations give the ions' part. Against measurements, r²SCAN's electronic permittivity was typically 5% off (HSE06's 2%), at worst 31% high or 66% low, and the top frequency 3%. Across 120 crystals, r²SCAN's static permittivity was typically 4% off below 20, and 21% above. Our DFT code gives the electrons' response and force constants. A repeat uses VASP. Our own scripts take slopes where runs give only forces or Berry phases, impose symmetry and sum rules, find the modes, and apply Gonze and Lee's formulas.", "caveats": ["In our tests r²SCAN's ε∞ was 7% above measurement in GaAs, but 29% in Cu₂O, whose band edge has d states."]}, "notes": ["Our DFT code calculated the response to a field and the vibrations at Γ by perturbation theory in LDA, for the relaxed crystal, in its magnetic order and averaged over that order's domains."], "caution": "Some of these results are doubtful; see the notes after them.", "values": {"electronic_permittivity": 7.16, "static_permittivity": 11.8, "refractive_index": 2.677, "birefringence": 0, "lowest_optical_vibration_at_Γ_in_cm⁻¹": 155, "highest_vibration_at_Γ_without_the_longitudinal_shift_in_cm⁻¹": 692, "highest_vibration_at_Γ_with_the_longitudinal_shift_in_cm⁻¹": 692}, "structure": {"origin_choice": 2, "cell": {"a": 8.163}, "sites": [["Zn", "8a", 0.125, 0.125, 0.125], ["Cr", "16d", 0.5, 0.5, 0.5], ["O", "32e", 0.2608, 0.2608, 0.2608]], "relaxed_in": "LDA", "starting_structure": "a measured one from the Crystallography Open Database"}, "notes_on_the_results": {"notes": ["Electronic permittivity ε∞, with the ions held: 7.16. Well below the gap and above the vibrations, the mean gives a refractive index of 2.677. In LDA, whose gaps are usually too narrow, the least direct gap is only 1.33 eV, so the index and the figures that follow from it may be too large. In our tests r²SCAN's ε∞ was 7% above measurement in GaAs, but 29% in Cu₂O, whose band edge has d states.", "Born charges in e, as means over directions: Zn +2.26, Cr +2.91 (principal values +2.27, +2.27 and +4.18), O −2.02.", "Static permittivity, with the ions free and the cell held: 11.8. Of the 4.66 that the ions add to the mean, 3.30 comes from the vibration at 504 cm⁻¹ (kinetic energy 65% O and 35% Cr), 0.60 from that at 155 cm⁻¹ (42% Zn, 39% Cr and 18% O) and 0.41 from that at 630 cm⁻¹ (79% O and 19% Cr). The polar vibrations' mean frequency, weighted by what each adds and taken over inverse squares, is 333 cm⁻¹.", "Optical vibrations at Γ, without the longitudinal shift, in cm⁻¹: 155* (×3), 186 (×3), 205 (×3), 277 (×2), 334* (×3), 365, 440 (×3), 456 (×2), 468 (×3), 482 (×2), 504* (×3), 512 (×3), 606 (×3), 630* (×3), 673, 692. Those marked * are infrared-active. The lowest one's kinetic energy is 42% Zn, 39% Cr and 18% O, and the highest one's 100% O. With the field that a long polar wave brings, the polar vibrations reach 674 cm⁻¹ at most, so the highest frequency is still the 692 of one that isn't polar."], "on_the_method": {"caveats": ["In LDA, whose gaps are usually too narrow, the least direct gap is only 1.33 eV, so the index and the figures that follow from it may be too large."]}}, "run_times": {"this_calculation": ["Our DFT code, LDA DFPT Γ-point phonons, permittivity and Born charges with their ground state (28 atoms, 96 k-points, 384-point k-mesh for the field's response in a reduced basis, spin-polarised): 70 min on 16 vCPUs (Intel Xeon)."]}}